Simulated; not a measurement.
{"formula": "Sr2YAg5S6", "space_group": "C2/m", "property": "point defect", "of": {"defect": "S vacancy", "site": ["S", "4i", 0.1579, 0, 0.1135]}, "method": {"name": "HSE06 supercell at one k-point, with the atoms held where r²SCAN left them after a search in PBEsol, and corrected for its size", "program": "VASP 6.6.1, with our DFT code for the band gap and the permittivities, and pydefect 0.10.1 for the correction", "known_error": "Seven anion vacancies' levels were 0.5 eV from measured ones on average."}, "notes": ["Only the nearest neighbours are listed, so longer bonds may be left out.", "The remaining notes are on the crystal's structure and ground state.", "r²SCAN puts Cu's and Ag's filled d levels too high, so such a compound's gap is typically 0.6 to 1.1 eV too narrow, and can close."], "caution": "Some of these results are doubtful; see the notes after them.", "structure": {"cell": {"a": 13.724, "b": 4.048, "c": 11.226, "beta": 96.6}, "sites": [["Ag", "2a", 0, 0, 0], ["Ag", "4i", 0.0122, 0, 0.2509], ["Ag", "4i", 0.3479, 0, 0.0415], ["Sr", "4i", 0.2568, 0, 0.6953], ["Y", "2d", 0, 0.5, 0.5], ["S", "4i", 0.1289, 0, 0.4504], ["S", "4i", 0.1579, 0, 0.1135], ["S", "4i", 0.3998, 0, 0.271]], "relaxed_in": "r²SCAN", "starting_structure": "a calculated one, made by putting other elements into a structure from the Materials Project or the Crystallography Open Database and relaxing it with the learned potential PET-OMat"}, "values": {"host_band_gap_eV": 2.29, "stable_charges": [2, 0, -1], "transition_levels": [{"charges": "+2/0", "above_valence_band_eV": 0.63, "below_conduction_band_eV": 1.66}, {"charges": "0/-1", "above_valence_band_eV": 2.28, "below_conduction_band_eV": 0.01}]}, "ground_state": {"method": "r²SCAN", "program": "our DFT code", "energy_above_hull_meV_per_atom": 0, "magnetic_order": "none"}, "notes_on_the_results": {"notes": ["Charges from +2 to −2 were calculated, in a supercell of 70 atoms whose images lie 11.2 Å apart. There, at one mean-value k-point, away from Γ, VASP relaxed 15 defect structures with PBEsol, and then, with r²SCAN, the best at each charge that the defect held. A relaxation stops, often at its first step in the second functional, once it is predicted to gain under 4 meV more in the first or 8 meV in the second, and that gain is counted. One that runs out of steps may have up to 50 meV left. The size correction (after Kumagai and Oba) uses a static permittivity of 13.9 to 15.1 by axis. Of three sites it is on the one that is lowest at a charge of +2, by 0.04 and 0.91 eV in PBEsol. Its other charges were started only there, and on another site its levels may differ.", "VASP then ran HSE06 on five of the defect's structures and on the perfect cell, with the atoms held. Those are the states that were stable in r²SCAN or might become so, and the hybrid hasn't tested any other charge. The valence-band top is the perfect cell's highest level, moved by r²SCAN's step from its k-point to the true top, and the gap of 2.3 eV is HSE06's by our DFT code.", "As the Fermi level rises through the gap, the defect's charge goes from +2 to 0, then −1. (+2/0) lies 0.63 eV above the valence-band top and 1.66 eV below the conduction-band bottom. It takes more than one electron at once (negative U), and there the charge +1 lies 0.23 eV higher. (0/−1) lies 2.28 eV above the valence-band top and 0.01 eV below the conduction-band bottom.", "Counting from the valence-band top, the study from r²SCAN's energies, in the same gap, has (+2/0) at 0.53 eV; (0/−1) at 2.28 eV.", "At a charge of +2, one Ag atom nearby moves 2.1 Å, and then has 3 S at 2.51 to 3.04 Å and 5 Ag at 2.74 to 2.89 Å. At a charge of 0, one Ag atom nearby moves 1.1 Å towards the site, and then has 2 S at 2.57 to 3.13 Å and 4 Ag at 2.70 to 3.00 Å, while 2 other Ag atoms move 0.7 to 1.1 Å towards the site. At a charge of −1, with one unpaired electron and 54% of the atoms' spin on five Ag, one Ag atom nearby moves 1.2 Å towards the site, and then has 1 S at 2.58 Å and 4 Ag at 2.72 to 2.97 Å, while one other Ag atom moves 1.2 Å towards the site.", "The level (0/−1) lies so near the conduction-band bottom that the charge −1 may not be stable."]}, "run_times": {"this_property": ["Our DFT code, r²SCAN single point (14 atoms, 36 k-points): 16 s on 4 vCPUs (Intel Xeon Platinum 8488C).", "Our DFT code, HSE06 single point with band energies (14 atoms, 36 k-points, bands at 2 k-points): 69 s on 16 vCPUs (AMD EPYC).", "Our DFT code, r²SCAN single point with band energies (14 atoms, 96 k-points, bands at 4 k-points): 42 s on 4 vCPUs (Intel Xeon).", "Our DFT code, r²SCAN DFPT Γ-point phonons, permittivity and Born charges with their ground state (14 atoms, 60 k-points, further k-points of its own for the field's response): 82 s on 16 vCPUs (AMD EPYC).", "pydefect, finite-size charge corrections, 20 runs: 2 to 3 s each on 4 vCPUs (AMD EPYC), summing to 47 s.", "Its runs, timed or not, include those on the perfect crystal, and the semilocal search for the defect's structures."]}}